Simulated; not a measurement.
{"formula": "CaB5O7F3", "space_group": "Cmc2_1", "property": "lattice thermal conductivity", "of": {"temperature_K": 600}, "method": {"name": "the phonons' Boltzmann equation with three-phonon, four-phonon and isotope scattering, and wave-like tunnelling between branches, on forces from r²SCAN", "program": "The DFT code, and phono3py 4.13, with our own scripts for the force constants, the four-phonon rates and the isotopes' scattering", "known_error": "In our test of r²SCAN near 300 K on 44 crystals that are bonded in three dimensions, it lay typically 13% above single crystals' measured values and 50% above polycrystals', and one in ten was off by a factor of 2. Our first tests had four-phonon rates from the quartic constants alone. With this record's method, on r²SCAN's or r²SCAN+rVV10's forces from the DFT code, 68 crystals' conductivities near 300 K lay a median of 12% above their measured values, and missed them by a factor of 1.3 on average. Most of those have no molecular ion."}, "notes": ["The crystal is taken as perfectly ordered, and any mixing of its elements on one kind of site, as in a solid solution, would usually lower the conductivity, and greatly if their masses differ widely.", "The conductivity is a mean over directions, for the perfect lattice as it is at 0 K, whether or not that survives to this temperature.", "The force constants were fitted to the forces in 70 randomly displaced supercells, with Born charges found by perturbation theory with r²SCAN.", "The strongest bonds set the cubic forces' share, which says little of a loosely held atom.", "The carriers' medians are weighted by the heat that each mode carries, and that of the free path needn't be the product of the other two. These medians follow whichever modes still carry the heat, so more scattering can raise them.", "Branches are counted from the lowest at each wavevector.", "The phonons' mesh has 150 wavevectors, and a listed mode's share of the heat is that of all its equivalent wavevectors together. The modes nearest Γ also stand for the longer waves that the mesh misses, so their shares, and those of the lowest frequencies, depend on the mesh.", "Tunnelling between branches is in the conductivity, and is left out of the shares of the heat and of the medians.", "An element's sites are numbered in the order in which the structure lists them.", "Wavevectors q are in the reciprocal axes of the conventional cell.", "The remaining notes are on the crystal's structure and ground state.", "The gap in r²SCAN is typically 20 to 30% too narrow, by our tests."], "caution": "Some of these results are doubtful; see the notes after them.", "structure": {"cell": {"a": 9.895, "b": 8.38, "c": 7.947}, "sites": [["Ca", "4a", 0, 0.2393, 0], ["B", "4a", 0, 0.1726, 0.3772], ["B", "8b", 0.1338, 0.3618, 0.5769], ["B", "8b", 0.2362, 0.2328, 0.3245], ["O", "4a", 0, 0.3119, 0.4978], ["O", "8b", 0.1158, 0.1748, 0.2691], ["O", "8b", 0.1441, 0.2936, 0.7436], ["O", "8b", 0.2449, 0.3172, 0.4703], ["F", "4a", 0, 0.0317, 0.4782], ["F", "8b", 0.1304, 0.4685, 0.0884]], "relaxed_in": "r²SCAN", "starting_structure": "a calculated one from the Open Quantum Materials Database"}, "values": {"conductivity_W_per_m_K": 1.8, "conductivity_by_axis_W_per_m_K": {"a": 2.2, "b": 1.2, "c": 2.2}, "isotopically_pure_conductivity_W_per_m_K": 1.9, "conductivity_in_100_nm_grains_W_per_m_K": 1.8, "conductivity_by_axis_within_one_100_nm_grain_W_per_m_K": {"a": 2.1, "b": 1.1, "c": 2.1}, "frequency_below_which_heat_is_carried_in_100_nm_grains_cm-1": {"50%": 95, "90%": 720}, "percent_of_heat_by_the_lowest_three_branches_in_100_nm_grains": 39, "lattice_thermal_diffusivity_mm2_per_s": 0.57, "isochoric_heat_capacity_MJ_per_m3_K": 3.23, "heat_carriers": {"median_free_path_nm": null, "median_speed_km_per_s": 2.5, "median_lifetime_ps": null, "percent_of_heat_capacity_that_carries_half_the_heat": null}, "frequency_below_which_heat_is_carried_cm-1": {"50%": 85, "90%": 718}, "percent_of_heat_by_frequency_cm-1": {"0 to 100": 54, "100 to 200": 15, "200 to 300": 5, "300 to 400": 1, "400 to 500": 5, "500 to 600": 6, "600 to 700": 4, "700 to 800": 4, "800 to 900": 1, "900 to 1000": 2, "over 1000": 4}, "percent_of_heat_by_branch": {"1": 11, "2": 13, "3": 16, "4": 13, "5": 2, "6": 1, "7 to 96": 43}, "modes_that_carry_the_most_heat": [{"branch": 4, "at": "q = (0, 0, 1/5)", "equivalent_wavevectors": 2, "frequency_cm-1": 49, "speed_km_per_s": 5.2, "lifetime_ps": null, "percent_of_heat": null}, {"branch": 4, "at": "q = (0, 1/5, 0)", "equivalent_wavevectors": 2, "frequency_cm-1": 50, "speed_km_per_s": 5.8, "lifetime_ps": null, "percent_of_heat": null}, {"branch": 2, "at": "q = (0, 1/5, 0)", "equivalent_wavevectors": 2, "frequency_cm-1": 24, "speed_km_per_s": 2.9, "lifetime_ps": null, "percent_of_heat": null}, {"branch": 3, "at": "q = (1/3, 1/5, 1/5)", "equivalent_wavevectors": 8, "frequency_cm-1": 63, "speed_km_per_s": 3.7, "lifetime_ps": null, "percent_of_heat": null}, {"branch": 1, "at": "q = (0, 0, 1/5)", "equivalent_wavevectors": 2, "frequency_cm-1": 23, "speed_km_per_s": 2.6, "lifetime_ps": null, "percent_of_heat": null}, {"branch": 4, "at": "q = (0, 1/5, 1/5)", "equivalent_wavevectors": 4, "frequency_cm-1": 57, "speed_km_per_s": 4.4, "lifetime_ps": null, "percent_of_heat": null}, {"branch": 3, "at": "q = (1/3, 0, 1/5)", "equivalent_wavevectors": 4, "frequency_cm-1": 59, "speed_km_per_s": 4.0, "lifetime_ps": null, "percent_of_heat": null}, {"branch": 3, "at": "q = (0, 1/5, 1/5)", "equivalent_wavevectors": 4, "frequency_cm-1": 55, "speed_km_per_s": 4.8, "lifetime_ps": null, "percent_of_heat": null}], "heat_capacity_weighted_anharmonic_linewidth_percent_of_frequency": 3.6, "cubic_forces_at_classical_thermal_displacements_percent_of_harmonic": 16, "four_phonon_percent_of_heat_carrying_phonons_scattering": 10, "tunnelling_percent_of_conductivity": 40}, "ground_state": {"method": "r²SCAN", "program": "dft", "energy_above_hull_meV_per_atom": 0, "magnetic_order": "none"}, "notes_on_the_results": {"notes": ["The isotopes' scattering is by Tamura's formula, with each atom's density of modes from our own sum over 10,416 wavevectors, in place of phono3py's widths.", "The four-phonon rates are our own sum of the golden rule. Beside the quartic constants, their amplitude has the cubic ones in second order, which cancel much of the quartic term where stiff bonds swing.", "Resonances, which the three-phonon rates already count, are subtracted from the four-phonon ones, and a rate that then falls below zero is set to zero.", "The conductivity along a may not be converged, since the mesh of phonons has no more wavevectors along a than the coarser one that checks it.", "In a piezoelectric crystal single modes' lifetimes are sensitive to the dynamical quadrupoles, which are left out. So the listed modes have no lifetimes or shares of the heat, and only the speed is given for the carriers.", "The conductivity would be 7% higher without four-phonon scattering, and unchanged in the relaxation-time approximation.", "Our own correction for the longest sound waves, which phono3py's mesh samples poorly, gives 7% of the conductivity.", "The grains' walls are taken to scatter every phonon. The conductivity in grains includes 0.74 W/(m K) of tunnelling, which was calculated again with the walls' scattering added to the modes' widths. The values by axis within one grain include tunnelling.", "Tunnelling isn't calculated again for the mean values without four-phonon scattering and with one isotope of each element, but is held at 0.74 W/(m K).", "By the fitted force constants, the lowest optical mode at Γ is 21 cm⁻¹, with 53% of its kinetic energy on F (49% on F2) and 37% on O (20% on O3 and 14% on O4); and the lowest mode of the waves that double the cell, at q = (0, 0, 1/2), is 49 cm⁻¹, with 37% of its kinetic energy on O (14% on O4), 32% on F (17% on F2 and 15% on F1), 16% on B and 15% on Ca. Under 40 cm⁻¹ the fit can be off by tens of cm⁻¹, and can hide a weak instability. A mode can be low because its atoms are heavy, so these shares needn't show which atom is held most loosely.", "In its harmonic spectrum, by frozen waves, a mode at Γ or on the zone's boundary is too soft, beside the calculation's noise, to be sure of its frequency or that it's real."]}, "run_times": {"this_property": ["Drawing of randomly displaced supercells: 5 s on 4 vCPUs (AMD EPYC).", "r²SCAN single point, 74 runs: from 8 s (128 atoms, 2 k-points) to 30 s (160 atoms, 2×2×2 k-mesh) on 16 vCPUs (AMD EPYC), summing to 18 min.", "r²SCAN DFPT permittivity and Born charges with their ground state (32 atoms, 32 k-points, further k-points of its own for the field's response): 18 s on 16 vCPUs (AMD EPYC).", "phono3py and our own script, phonon Boltzmann transport with three-phonon scattering and randomly sampled four-phonon processes, after a fit of force constants to given forces (32 atoms, 150 three-phonon q-points): 23 min on 16 vCPUs (AMD EPYC).", "Together these used 11 vCPU-hours."]}}